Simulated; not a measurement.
{"formula": "NaAcH2F6", "space_group": "C2/c", "property": "orbital make-up of the electronic states", "method": {"name": "r²SCAN, with Löwdin's projections of the states", "program": "our DFT code", "known_error": "In our tests on 61 crystals, our DFT code and VASP agreed within 0.05 eV on a centre and 1 point on a share nine times in ten, but another choice of orbitals often changes a share by 10 to 60% of itself, and typically moves a centre by 0.1 eV, or by 0.3 for an early metal's d and 0.7 for a metal's p."}, "notes": ["Our DFT code projects the states on free atoms' orbitals, made orthogonal by Löwdin's method, and our own script averages over energy, so counts and shares are approximate.", "A shell's centre is the mean energy of the middle 80% of its filled states, over all its element's atoms, and its marks are the means around their 10% and 90% points. Its count includes its share of the bonds, so a formally empty shell has one too.", "What a shell has below the lowest energy that is counted, as in the 2s bands of N, O and F, is left out, so its count can be short.", "Energies are from the valence-band top, and states are counted down to −12 eV. A shell may have gaps between its marks, so its centre is a mean and needn't be a level. Weight in a distant band can pull a mark far out, and the centre too.", "The shares of the highest filled and the lowest empty state are means over any states that are degenerate with them. Those within 0.3 eV can differ, since a flatter band nearby can outweigh that state.", "The d shell of Ac is wide enough to take in part of the neighbours' states, so its weight in the filled states can be too high.", "The f shell of Ac is empty in the free atom, so its count is mixed in from other states, and its weight in the filled states depends much on the projection.", "The values leave out spin–orbit coupling.", "The remaining notes are on the crystal's structure and ground state.", "The gap of a halide in r²SCAN is typically 25 to 35% too narrow, by our tests."], "caution": "Some of these results are doubtful; see the notes after them.", "values": {"filled_shells": {"Ac 6d": {"electrons_per_atom": 0.8, "centre_eV": -1.89, "lower_mark_eV": -3.7, "upper_mark_eV": -0.9}, "Ac 5f": {"electrons_per_atom": 0.4, "centre_eV": -1.42, "lower_mark_eV": -3.6, "upper_mark_eV": -0.4}, "H 1s": {"electrons_per_atom": 0.3, "centre_eV": -5.55, "lower_mark_eV": -5.8, "upper_mark_eV": -5.3}, "F 2p": {"electrons_per_atom": 5.6, "centre_eV": -1.39, "lower_mark_eV": -4.1, "upper_mark_eV": -0.3}}, "shares_within_0.3_eV_of_the_valence_band_top_percent": {"F 2p": 97, "Ac 5f": 1, "the rest": 2}, "shares_within_0.3_eV_of_the_conduction_band_bottom_percent": {"H 1s": 6, "F 2p": 2, "Ac 5f": 1, "Ac 6d": 1, "the rest": 91}, "shares_of_the_highest_filled_state_percent": {"F 2p": 95, "Ac 5f": 1, "the rest": 3}, "shares_of_the_lowest_empty_state_percent": {"H 1s": 5, "Ac 5f": 1, "F 2p": 1, "the rest": 92}}, "structure": {"cell": {"a": 8.26, "b": 9.285, "c": 7.454, "beta": 119.43}, "sites": [["Na", "4e", 0, 0.1936, 0.25], ["Ac", "4e", 0, 0.6071, 0.25], ["H", "8f", 0.1774, 0.0617, 0.7399], ["F", "8f", 0.0826, 0.3815, 0.4644], ["F", "8f", 0.161, 0.0377, 0.1568], ["F", "8f", 0.2084, 0.169, 0.8391]], "relaxed_in": "r²SCAN", "starting_structure": "a calculated one from the Alexandria database"}, "ground_state": {"method": "r²SCAN", "program": "our DFT code", "energy_above_hull_meV_per_atom": 66, "magnetic_order": "none"}, "notes_on_the_results": {"notes": ["The rest of the states lies in shells that aren't named, such as most elements' outer s, or in no orbital, as between the atoms. At the conduction-band bottom it is so large that the named shells are a poor description. Most metals' empty p shells aren't projected on, so their neighbours' counts and shares take in part of that weight."]}, "run_times": {"this_property": ["Our DFT code, r²SCAN single point with density of states (20 atoms, 100 k-points, 900-point k-mesh for the density of states): 24 s on 16 vCPUs (AMD EPYC)."]}}